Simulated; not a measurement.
{"formula": "Zr2SeS2", "space_group": "C2/m", "property": "Bader charges", "method": {"name": "r²SCAN, with Bader's analysis of the density", "program": "our DFT code", "known_error": "In our tests on over 100 crystals, our DFT code's and VASP's mean charges of an element differed by 0.01 e in the median, and by about 0.3 e at most, in perchlorates, where our DFT code's match a calculation with all the electrons."}, "notes": ["Sites are numbered by element in the order of the structure's list, and are given only where an element's atoms differ by 0.05 e or more.", "A Bader charge is not an oxidation state: in a salt it's usually smaller, and in an alloy it also counts how the atoms share the space.", "Our own script averages the atoms' charges, and gives any maximum of the density on a bond between two like atoms of a non-metal or metalloid to those atoms.", "Electrons between the atoms, as in an electride, count as an atom's unless the density has a maximum there."], "structure": {"cell": {"a": 6.44, "b": 10.974, "c": 6.521, "beta": 111.01}, "sites": [["Zr", "2a", 0, 0, 0], ["Zr", "2d", 0, 0.5, 0.5], ["Zr", "4g", 0, 0.32, 0], ["Se", "4i", 0.2351, 0, 0.7379], ["S", "8j", 0.2406, 0.3328, 0.7466]], "relaxed_in": "r²SCAN", "starting_structure": "a calculated one, made by putting other elements into a structure from the Materials Project or the Crystallography Open Database and relaxing it with the learned potential PET-OMat"}, "values": {"mean_charges_e": {"Zr": 1.9, "Se": -1.18, "S": -1.31}, "charges_of_unlike_sites_e": {"Zr1": 1.87, "Zr2": 1.94, "Zr3": 1.89}, "mean_basin_volumes_Å3": {"Zr": 13.5, "Se": 28.8, "S": 25.9}}, "ground_state": {"method": "r²SCAN", "program": "our DFT code", "energy_above_hull_meV_per_atom": 11, "magnetic_order": "none"}, "run_times": {"this_property": ["Our DFT code, r²SCAN single point with Bader charges (10 atoms, 448 k-points): 16 s on 16 vCPUs (AMD EPYC)."]}}